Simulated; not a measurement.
{"formula": "CsErSnI6", "space_group": "P312", "property": "band gap", "method": {"name": "HSE06, without phonons or spin–orbit coupling, but for the values that name the coupling", "program": "our DFT code", "known_error": "In our tests on six semiconductors with 4f electrons in the core, HSE06's gap was narrower than the measured one, mostly an edge of absorption, by 0.35 eV on average and by up to 0.6."}, "notes": ["HSE06's band edges were sought on its k-mesh, at points where the ground state's bands lie at or near their edges, and where its own levels pointed to a narrower gap. So a place that symmetry doesn't fix is usually taken from those bands, and is only rough.", "Real 4f levels can lie within the gap, and absorb light below it.", "Coordinates of k are in the reciprocal axes of the conventional cell.", "The remaining notes are on the crystal's structure and ground state.", "Er is calculated as trivalent, with its 4f electrons held in the core, so their moment and levels are left out. Its PAW file is pslibrary's, regenerated with an added f projector that was set by agreement with VASP.", "The ground state's values with spin–orbit coupling are our DFT code's without it, plus the changes that VASP finds in r²SCAN, since our DFT code can't add it with our PAW files that hold 4f electrons in the core."], "caution": "The crystal's structure or ground state is in some doubt; see the notes after the results.", "values": {"band_gap_eV": 3.51, "gap_type": "direct", "valence_top_at": "near k = (0.66, −0.33, 0.29)", "conduction_bottom_at": "near k = (0.66, −0.33, 0.29)", "least_direct_gap_eV": 3.51, "band_gap_with_spin_orbit_eV": 3.24, "least_direct_gap_with_spin_orbit_eV": 3.24}, "structure": {"cell": {"a": 8.024, "c": 7.928}, "sites": [["Cs", "1a", 0, 0, 0], ["Er", "1d", "1/3", "2/3", 0.5], ["Sn", "1f", "2/3", "1/3", 0.5], ["I", "6l", 0.0151, 0.3868, 0.275]], "relaxed_in": "r²SCAN+rVV10", "starting_structure": "a calculated one from the Alexandria database"}, "ground_state": {"method": "r²SCAN+rVV10", "program": "our DFT code", "energy_above_hull_meV_per_atom": 46, "band_gap_eV": 3.07, "band_gap_with_spin_orbit_eV": 2.8, "magnetic_order_without_4f_moments": "none"}, "notes_on_the_results": {"notes": ["The gap with spin–orbit coupling is HSE06's, less the 0.27 eV that the coupling takes from the gap in VASP's r²SCAN on this structure. That is only an estimate, and may be too wide, since VASP's band edges weren't searched for. The least direct gap with it is estimated in the same way. The coupling can't be added in our DFT code, since our PAW files with 4f electrons in the core are only scalar-relativistic.", "The remaining notes are on the crystal's structure and ground state.", "The ground state's band edges weren't searched for again with spin–orbit coupling, so its gap with that may be too wide."]}, "run_times": {"this_property": ["Our DFT code, HSE06 single point with band energies (9 atoms, 3×3×3 k-mesh, bands at 6 k-points): 2.7 min on 16 vCPUs (Intel Xeon)."]}}